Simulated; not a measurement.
{"formula": "NiSbO4", "space_group": "I4_1md", "property": "electric field gradients and quadrupole couplings", "method": {"name": "r²SCAN+U (U = 2.4 eV on Ni)", "program": "our DFT code", "known_error": "In our tests on 74 crystals, none a known magnet or with a U, 83 quadrupole couplings lay typically 10% from the measured ones, but small ones can be far off, and in four salts with nearly degenerate d orbitals Fe's Mössbauer splittings were mostly 1.6 to 3 times too large."}, "notes": ["The gradients are for atoms at rest. Vzz is the tensor's principal value of largest size. A coupling is the size of eQVzz/h, for the isotope's tabulated quadrupole moment Q (Stone, IAEA, INDC(NDS)-0833, 2021). A site's number counts its element's sites in the structure's order.", "Spin–orbit coupling is left out, which can move the gradients at and beside Sb. In our tests it moved some heavy elements' by next to nothing, and Bi's in Bi₂Se₃ by over half.", "The gradient at Ni is less sure than the known error says. In our repeats of gradients over 0.3 × 10²¹ V/m² that passed our other checks, our DFT code's and VASP's sizes differed by over a quarter at 17 of 48 sites of Ni and 12 of 44 of Ir, against 4% of all others.", "The gradients are those of the magnetic state, whose order, uneven filling of the orbitals or slight distortion can give a site a gradient or an asymmetry that the structure's symmetry forbids. Where it makes a site's atoms differ, the largest is given. An NQR line leaves out the hyperfine field of that order, which would split it.", "The remaining notes are on the crystal's structure and ground state.", "r²SCAN+U can choose the wrong magnetic order, or give one to a crystal that really has none."], "caution": "Some of these results are doubtful; see the notes after them.", "structure": {"cell": {"a": 6.504, "c": 6.024}, "sites": [["Ni", "4a", 0, 0, 0], ["Sb", "4a", 0, 0, 0.4928], ["O", "8b", 0, 0.1923, 0.7471], ["O", "8b", 0, 0.1922, 0.2408]], "relaxed_in": "r²SCAN+U (U = 2.4 eV on Ni)", "starting_structure": "a calculated one, made by putting other elements into a structure from the Materials Project or the Crystallography Open Database and relaxing it with the learned potential PET-OMat"}, "values": {"sites": {"Ni": {"Vzz_1e21_V_per_m2": -1.9, "asymmetry": 0.23, "isotope": "61Ni", "quadrupole_coupling_size_MHz": 7.44, "highest_NQR_line_MHz": 3.75}, "Sb": {"Vzz_1e21_V_per_m2": -7.65, "asymmetry": 0.62, "Vzz_axis": "along c", "isotope": "121Sb", "quadrupole_coupling_size_MHz": 100, "highest_NQR_line_MHz": 28.3}, "O1": {"Vzz_1e21_V_per_m2": -12.9, "asymmetry": 0.37, "isotope": "17O", "quadrupole_coupling_size_MHz": 7.99, "highest_NQR_line_MHz": 2.34}, "O2": {"Vzz_1e21_V_per_m2": -14.8, "asymmetry": 0.35, "isotope": "17O", "quadrupole_coupling_size_MHz": 9.18, "highest_NQR_line_MHz": 2.69}}}, "ground_state": {"method": "r²SCAN+U", "program": "our DFT code", "energy_above_hull_meV_per_atom": 67, "magnetic_order": "ferromagnetic"}, "notes_on_the_results": {"notes": ["By Löwdin's projections, Sb's p orbital along the axis of Vzz holds 0.58 electrons, and the two across it 0.58 each on average. These counts move charge from anions to cations, so they compare only between sites with like neighbours, and to about 0.03 electron. In our tests an imbalance of under 0.2 electron followed the gradient poorly.", "At Ni, O1 and O2, a coarser mesh of k-points may change the gradient by up to a quarter, or by 0.04 × 10²¹ V/m² where it is small.", "The remaining notes are on the crystal's structure and ground state.", "The electrons with a U may settle in several states, and this is the lowest that a search found in this cell.", "The crystal comes out as a metal with its U, which suits insulators: a U favours moments, and an order of charges or orbitals that would open a gap can be missed."]}, "run_times": {"this_property": ["Our DFT code, r²SCAN+U single point with electric field gradients, 2 runs (12 atoms, spin-polarised): 29 s (9×9×9 k-mesh) and 49 s (1,372 k-points) on 16 vCPUs (AMD EPYC).", "Our DFT code, r²SCAN+U single point (12 atoms, 720 k-points, spin-polarised): 34 s on 16 vCPUs (AMD EPYC).", "Together these used 30 vCPU-minutes."]}}